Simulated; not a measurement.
{"fragment": "SiCl3OC(CH3)(CHC(CH3)(O))", "formula": "SiC5H7O2Cl3", "face": "CoSi₂(111)", "about": "Part of a network of reactions for the thermal atomic layer deposition of CoSi2 on itself. The slab was cut from the crystal at rev-vdW-DF2's lattice (a = 5.349 Å), and is 10.7 Å thick, with its lowest 50% of atoms held and Si outermost. In rev-vdW-DF2 it had the lowest surface energy of 18 endings of 9 low-index faces that aren't polar, each in its smallest cell, at chemical potentials midway between those of the film's equilibria with its two neighbouring solids. In rev-vdW-DF2's tests of this slab with Cl, CO and an adatom, a finer k-mesh than the energies' moved an energy of adsorption by up to 0.02 eV (1.6%), a wider cell (where the site was the same) by 0.01 eV (1.2%), and more held layers by 0.09 eV (7.5%), where the percentages are of those energies' mean size.", "method": "Plane-wave PAW DFT. rev-vdW-DF2 made the structures and vibrations, from starts that learned potentials proposed, and r²SCAN+rVV10, optB88-vdW and RPBE are single points on those structures. optB88-vdW is close kin to rev-vdW-DF2, so their agreement shows little, and RPBE has no dispersion, so it binds large fragments too weakly. A star marks what is adsorbed. Each fragment is alone in its cell on a clean face, where a film that grows is crowded and rough. Energies are electronic, with no zero-point energy unless they say so. The slab is Co48Si96, with its lowest 72 atoms held, in a cell of 1.49 nm² by 30 Å, with a dipole correction. Its k-mesh is 2×2 shifted for structures and 3×3 shifted for energies, which are extrapolated from a Gaussian smearing of 0.2 eV. Each energy had a search for lower electronic states. rev-vdW-DF2's also tested for a magnet, and the other methods have spin only where it found one. Free molecules and solids were relaxed in rev-vdW-DF2 too, in cells and meshes of their own, and each method has one cutoff for them and the slab. Atoms count as bonded within 1.22 times the sum of their covalent radii plus 0.1 Å, and hollows of different stacking aren't told apart. Wavenumbers are with the slab held still, so by the reduced mass the stretch of a bond to one of its atoms is too low, by up to about half where that atom is much the lighter.", "search": "The learned potential PET-MAD relaxed 112 starts, which were made by bringing the free molecule down onto the face, so a form that lies behind a barrier isn't among them. It then tried 96 changes to the lowest. Another learned potential relaxed 144 more starts. DFT relaxed 4 of the proposed structures.", "known_errors": ["Against 9 binding energies of H, O and small molecules on Ru, Rh and Ir, derived from measurements, the mean absolute error was 0.33 eV (29% of the mean size) in rev-vdW-DF2, 0.49 (43%) in r²SCAN+rVV10, 0.33 (29%) in optB88-vdW and 0.29 (25%) in RPBE. In rev-vdW-DF2, all of them were too strong. RPBE's error is mostly that of NH₃ and two alkanes, which it binds too weakly or not at all. In rev-vdW-DF2, 7 differences between them of over 0.2 eV (0.61 on average) were 25% off, and 100% had the right sign. So rev-vdW-DF2 missed our pass mark (0.2 eV and 25%, with differences under 50% off and 85% right in sign). Trends between faces are barely tested. No measured case had a halogen, a precursor or a large ligand, or was on Mo or a compound.", "A random 75 early fragments were searched again, about three times as hard and from another seed. In rev-vdW-DF2 that found a state over 0.1 eV lower (3% of a mean formation energy) in 6 of them, by at most 0.8 eV. The larger ones among them had had about 50 to 65 starts on PET-MAD, where later ones have 112."], "adsorption_energy_eV": {"reaction": "SiCl3OC(CH3)(CHC(CH3)(O))(g) → SiCl3OC(CH3)(CHC(CH3)(O))*", "rev-vdW-DF2": -1.24, "r²SCAN+rVV10": -1.58, "optB88-vdW": -1.31, "RPBE": 0.54, "range": "2.12 eV, 182% of their mean size (0.34 eV without RPBE)", "signs": "differ, but only by RPBE's"}, "formation_energy_eV": {"reaction": "5 CH4(g) + 2 H2O(g) + SiH4(g) + 3 HCl(g) → SiCl3OC(CH3)(CHC(CH3)(O))* + 12 H2(g)", "rev-vdW-DF2": 1.26, "r²SCAN+rVV10": 1.46, "optB88-vdW": 0.97, "RPBE": 4.59, "range": "3.62 eV, 175% of their mean size (0.49 eV without RPBE)", "signs": "agree"}, "desorption": {"about": "Whole, by detailed balance with an ideal gas, assuming that every collision sticks with no barrier, on 15 sites a nm². It may react sooner. The adsorbate's atoms vibrate harmonically on a rigid slab, with imaginary modes and those under 50 cm⁻¹ raised to that, which understates the entropy of what is loosely bound.", "°C": [200, 300, 400], "rev-vdW-DF2_zero_point_change_on_adsorbing_eV": -0.0, "free_energy_of_adsorption_at_10_Pa_eV": {"rev-vdW-DF2": [0.29, 0.61, 0.92], "r²SCAN+rVV10": [-0.04, 0.28, 0.59], "optB88-vdW": [0.23, 0.55, 0.86]}, "log10_rate_constant_per_s": {"rev-vdW-DF2": [6.8, 9.1, 10.6], "r²SCAN+rVV10": [3.3, 6.1, 8.1], "optB88-vdW": [6.2, 8.5, 10.1], "range": [3.5, 3.0, 2.5]}, "unbound_at_this_structure_or_too_weakly_bound_for_a_rate_in": ["RPBE"]}, "in_rev-vdW-DF2": {"bonded": "O to 1 Si; C to 1 Co and 1 Si; C to 1 Si", "bonds_to_the_slab_Å": {"O6–Si(s)": [1.74], "C7–Co(s)": [2.25], "C7–Si(s)": [2.42], "C9–Si(s)": [1.98]}, "own_bonds_Å": {"C1–C5": 1.49, "C5–O6": 1.37, "C5–C7": 1.4, "C7–C9": 1.5, "C9–C10": 1.52, "C9–O14": 1.43, "O14–Si15": 1.62, "Si15–Cl16": 2.04, "Si15–Cl17": 2.05, "Si15–Cl18": 2.04}, "bader_charge_e": -1.31, "bader_charges_e": {"C1": 0.03, "C5": 0.51, "O6": -1.3, "C7": -0.16, "C9": -0.02, "C10": 0.01, "O14": -1.37, "Si15": 2.97, "Cl16": -0.73, "Cl17": -0.73, "Cl18": -0.74}, "work_function_eV": {"clean": 5.15, "with_it": 4.75}, "d_band_centre_of_the_bonded_atoms_when_clean_eV": -1.25, "largest_move_of_a_slab_atom_Å": 0.29, "wavenumbers_cm-1": "24 29 36 71 89 96 104 122 142 162 175 183 217 228 250 261 270 296 310 348 419 429 460 528 570 588 596 643 685 808 890 957 971 989 1005 1035 1081 1165 1178 1310 1352 1355 1400 1415 1427 1436 1476 2929 2932 2981 2992 3003 3020 3071", "poses_and_their_eV_above_it_on_the_structures_mesh": [["O to 1 Si; C to 1 Co and 1 Si; C to 1 Si", 0.0], ["O to 1 Si; C to 1 Co; C to 1 Si", 0.07]], "structure_Å": "C1 0.00 0.00 2.84; H2 1.02 0.21 2.49; H3 -0.57 0.93 2.92; H4 0.08 -0.45 3.85; C5 -0.66 -1.01 1.96; O6 0.13 -2.10 1.71; C7 -2.01 -1.16 1.64; H8 -2.30 -2.20 1.49; C9 -3.23 -0.34 1.96; C10 -4.20 -1.03 2.90; H11 -3.77 -1.14 3.91; H12 -4.44 -2.03 2.52; H13 -5.15 -0.47 2.97; O14 -2.88 0.99 2.37; Si15 -3.42 2.01 3.50; Cl16 -2.29 3.69 3.32; Cl17 -3.14 1.26 5.39; Cl18 -5.40 2.49 3.29; Si(s) -0.07 -2.48 0.03; Co(s) -1.32 -0.53 -0.40; Si(s) -3.67 -0.41 0.04"}, "run_times": ["a search for a fragment's poses with the learned potential PET-MAD (162 atoms): 2,058 s on 16 vCPUs (AMD EPYC).", "relaxations with a learned potential, and not DFT (162 atoms): 20 s on one shared H100.", "rev-vdW-DF2 relaxation of a slab, 5 runs (144 to 162 atoms): 66 to 486 s each on 16 vCPUs (AMD EPYC).", "rev-vdW-DF2 single point on a slab, with a search for lower electronic states, 2 runs (144 atoms): 41 to 635 s each on 16 vCPUs (AMD EPYC).", "r²SCAN+rVV10 single point on a slab, with a search for lower electronic states, 2 runs (144 to 162 atoms): 256 to 431 s each on 16 vCPUs (AMD EPYC).", "optB88-vdW single point on a slab, with a search for lower electronic states, 2 runs (144 to 162 atoms): 76 to 169 s each on 16 vCPUs (AMD EPYC).", "RPBE single point on a slab, with a search for lower electronic states, 2 runs (144 to 162 atoms): 65 to 117 s each on 16 vCPUs (AMD EPYC).", "a run of the DFT code that needed more memory, 2 runs (162 atoms): 910 to 930 s each on 16 vCPUs (AMD EPYC).", "rev-vdW-DF2 single point on a slab, with a search for lower electronic states, 2 runs (162 atoms): 415 to 555 s each on 32 vCPUs (Intel Xeon).", "rev-vdW-DF2 force constants of an adsorbate by finite differences in the DFT code, 3 runs (162 atoms): 1,463 to 1,667 s each on 16 vCPUs (AMD EPYC)."]}